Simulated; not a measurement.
{"formula": "Ti2Zn3", "space_group": "I4/mmm", "property": "magnetic ground state among collinear orders", "method": {"name": "r²SCAN", "program": "dft", "known_error": "On metals with no moment on V to Ni or in an f shell in our tests, it told rightly whether a magnet has a net moment or is an antiferromagnet in 4 of 7, gave moments to 7 of 18 that have no magnetic order, and made weak magnets' moments several times too large. Its competing phases and elements may have used any of our builds. Put on one zero, their energies agreed within 0.13 meV per atom in nine of ten, but about one magnetic run in fifty ended in another state."}, "notes": ["The moments are spins alone, and a site's is that within a sphere whose radius is about 0.4 of its atom's shortest bond.", "r²SCAN can give a metal moments that are too large, or that the real one lacks, and can choose the wrong order."], "caution": "Some of these results are doubtful; see the notes after them.", "structure": {"cell": {"a": 2.821, "c": 18.893}, "sites": [["Ti", "4e", 0, 0, 0.3977], ["Zn", "2a", 0, 0, 0], ["Zn", "4e", 0, 0, 0.2045]], "relaxed_in": "r²SCAN", "starting_structure": "a calculated one from the Alexandria database"}, "values": {"magnetic_order": "antiferromagnetic", "kind_of_order_is_decided_in_this_method": true, "net_moment_μB_per_formula_unit": 0.0, "site_moments_μB": {"Ti": [0.76, -0.76]}, "list_of_orders": [{"order": "the ground state's order (spins opposed in none of the Ti–Ti pairs at 2.83 Å, none at 3.86 Å and all at 5.91 Å)", "energy_meV_per_magnetic_atom": -4.2}, {"order": "spins opposed in none of the Ti–Ti pairs at 2.83 Å, all at 3.86 Å and none at 5.91 Å", "energy_meV_per_magnetic_atom": -3.2}, {"order": "spins opposed in none of the Ti–Ti pairs at 2.83 Å, all at 3.86 Å and all at 5.91 Å", "energy_meV_per_magnetic_atom": -2.2}, {"order": "parallel spins", "energy_meV_per_magnetic_atom": 0}, {"order": "spins opposed in all of the Ti–Ti pairs at 2.83 Å, none at 3.86 Å and half at 5.91 Å (0.2 μB on Ti)", "energy_meV_per_magnetic_atom": 92}]}, "ground_state": {"method": "r²SCAN", "program": "dft", "energy_above_hull_meV_per_atom": 34}, "notes_on_the_results": {"notes": ["By their coarse meshes of k-points, the list's energies can be several meV off.", "Spins are parallel out to 5.64 Å, and opposed in all of the Ti–Ti pairs at 5.93 Å and in none at 6.31 Å. The spins form (001) layers 3.9 to 5.6 Å apart, two up and two down.", "This is the lowest state found from ten collinear starts. The list's distances and energies, per Ti, are from rougher runs with fewer k-points, on the structure relaxed from parallel spins. With the two compared states relaxed and with the full k-points, this state lies 5.2 meV per Ti below parallel spins. The list leaves out further states, from +5.7 up."]}}